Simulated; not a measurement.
{"formula": "CuPF6", "space_group": "Fm-3m", "property": "effective masses", "method": {"name": "r²SCAN without spin–orbit coupling or phonons, as the bare bands' conductivity masses, averaged over each edge's carriers at 300 K", "program": "The DFT code and BoltzTraP2 26.3.1"}, "notes": ["The distance to the next band is the least at one k-point, among the states within 0.1 eV of the edge.", "The remaining notes are on the crystal's structure and ground state.", "r²SCAN puts Cu's and Ag's filled d levels too high, so such a compound's gap is typically 1 to 2 eV too narrow, and can close."], "caution": "Some of these results are doubtful; see the notes after them.", "values": {"electron_mass_mₑ": 0.58, "electron_density_of_states_mass_mₑ": 0.57, "effective_density_of_conduction_states_at_300_K_per_cm3": 1.1e+19, "conduction_bottom_at": "Γ", "distance_to_the_next_conduction_band_eV": 4.63, "hole_mass_mₑ": 12, "hole_density_of_states_mass_mₑ": 31, "effective_density_of_valence_states_at_300_K_per_cm3": 4.3e+21, "valence_top_at": "X", "distance_to_the_next_valence_band_eV": 0.0}, "structure": {"cell": {"a": 7.663}, "sites": [["Cu", "4a", 0, 0, 0], ["P", "4b", 0.5, 0.5, 0.5], ["F", "24e", 0.2886, 0, 0]], "relaxed_in": "r²SCAN", "starting_structure": "a calculated one from the Alexandria database"}, "ground_state": {"method": "r²SCAN", "program": "dft", "energy_above_hull_meV_per_atom": 106, "magnetic_order": "none"}, "notes_on_the_results": {"notes": ["The valence band comes within 0.02 eV of its top at Γ too.", "The gap of these bands, 1.37 eV, is well under HSE06's with spin–orbit coupling, 3.45, so their edges may be other states than the real ones, or have other shapes."], "on_the_method": {"known_error": "We have no test on bands as narrow as its holes', whose masses depend strongly on the functional, and whose real carriers often hop as small polarons."}}, "run_times": {"this_property": ["r²SCAN single point with band energies, 3 runs (8 atoms, 5×5×5 k-mesh): from 4 s (bands at 29 k-points) to 7 s (bands at 111 k-points) on 4 vCPUs (AMD EPYC), summing to 17 s.", "r²SCAN single point with band energies, 2 runs (8 atoms, 5×5×5 k-mesh, bands at 320 k-points): 9 to 11 s each on 16 vCPUs.", "BoltzTraP2, band interpolation and Boltzmann transport (8 atoms, 6 bands, 142 irreducible k-points): 9 s on 4 vCPUs (AMD EPYC).", "Together these used 7.1 vCPU-minutes."]}}